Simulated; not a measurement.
{"formula": "AgGeF6", "space_group": "C2/m", "property": "refractive index and optical absorption", "method": {"name": "r²SCAN+rVV10 by independent particles, moved to HSE06's gap, without excitons, local fields, phonons or spin–orbit coupling", "program": "dft", "known_error": "We have no test on magnets, and in our tests on 54 other crystals with direct gaps over 1.2 eV, it missed the refractive index measured below the gap by 3% on average."}, "notes": ["The onsets share the error of HSE06's gap. We have no test on such magnets, and in our tests on 44 magnetic insulators of 3d metals HSE06 missed the measured gap by 0.7 eV on average.", "The remaining notes are on the crystal's structure and ground state.", "Without a U, the gap in r²SCAN+rVV10 of a compound with moments on an open d shell can be several times too narrow.", "r²SCAN+rVV10 can choose the wrong magnetic order, or give one to a crystal that really has none."], "caution": "Some of these results are doubtful; see the notes after them.", "structure": {"cell": {"a": 8.418, "b": 6.001, "c": 5.058, "beta": 122.46}, "sites": [["Ag", "2a", 0, 0, 0], ["Ge", "2d", 0, 0.5, 0.5], ["F", "4i", 0.259, 0, 0.4243], ["F", "8j", 0.0692, 0.2914, 0.7913]], "relaxed_in": "r²SCAN+rVV10", "starting_structure": "a calculated one from the Alexandria database"}, "values": {"refractive_index_at_long_wavelengths": 1.57, "electronic_permittivity": 2.48, "refractive_index_at_589_nm": 1.62, "refractive_index_at_589_nm_by_polarisation": {"at 28° from c": 1.52, "along b": 1.59, "at 60° from a": 1.73}, "birefringence_at_long_wavelengths": 0.174, "birefringence_at_589_nm": 0.212, "abbe_number": null, "onset_of_direct_absorption_at_1_per_μm_eV": 3.25, "onset_above_band_gap_eV": 0.72, "onset_of_direct_absorption_at_10_per_μm_eV": 3.33, "direct_absorption_at_589_nm_per_μm": 0, "efficiency_of_an_ideal_solar_cell_0.5_μm_thick_by_direct_absorption_percent": 4.8}, "ground_state": {"method": "r²SCAN+rVV10", "program": "dft", "energy_above_hull_meV_per_atom": 31, "magnetic_order": "antiferromagnetic", "kind_of_order_is_decided_in_this_method": false}, "notes_on_the_results": {"notes": ["Every transition is moved up by 1.83 eV, which makes the least direct gap 2.55 eV, as in HSE06. That is also its band gap, to within 0.02 eV.", "The transition across r²SCAN+rVV10's least direct gap is forbidden or nearly so: its Kane energy 2|p|²/m is under 0.01 eV. No transition at that point up to 3.0 eV higher has a mean Kane energy of 1 eV.", "Direct absorption that is under 1 per μm, but can still matter in a thick piece, begins at the least direct gap of 2.55 eV.", "Some polarisation reaches 1 per μm at 2.63 eV, but from 3.00 to 3.19 eV none does, and only at 3.28 eV do they all. The first polarisation lies at 40° from b and the last at 31° from c, 65° apart. In between, the strongest absorption falls back to 0.07 per μm, at 3.04 eV.", "Up to 10 eV, the mean ε₂, smoothed by 0.1 eV, has peaks of 0.72 at 3.4 eV, 2.0 at 4.8 eV, 1.2 at 5.8 eV and 0.88 at 9.4 eV.", "The mean index rises by 0.0508 from 656 to 486 nm, for an Abbe number of 12.1, which doesn't count, since the crystal absorbs at or near those wavelengths.", "Sunlight (AM1.5G) offers 5.9 mA/cm² above the band gap of 2.53 eV, of which a film 500 nm thick on a mirror, with no reflection at its front, absorbs 2.4. With only the radiative loss of a perfect absorber with that gap, a film's efficiency would be 4.8%. That is as uncertain as the absorption near the edge.", "The shift exceeds the gap that it corrects, so the strength of the absorption near the edge is uncertain. Where that absorption is strong, the index is uncertain too, even at long wavelengths. In a magnet one shift for all transitions is crude, and those within an ion's own shell, which colour many such crystals, are missing.", "A weaker band lies below the main absorption, and the onset at 1 per μm may be either's.", "The remaining notes are on the crystal's structure and ground state.", "The crystal's relaxation moved far from the starting structure.", "The crystal's strongest bonds, judged by their lengths, formed chains before its relaxation, and now form a three-dimensional network.", "Started from a learned potential's guess instead, DFT relaxes the crystal into another form, with space group P-1 and 12.44 Å³ per atom, which is 31 meV per atom lower.", "The crystal lies 31 meV per atom above another structure of this formula, one built by analogy with a form of AgSnF₆, in space group P-1."]}, "run_times": {"this_property": ["HSE06 single point with band energies (16 atoms, 32 k-points, bands at 5 k-points, spin-polarised): 31 s on 16 vCPUs (AMD EPYC).", "r²SCAN+rVV10 single point with independent-particle optics (16 atoms, 180 k-points, 90-point k-mesh for the optics, 123 bands, k·p interpolation between the k-points, spin-polarised): 55 s on 16 vCPUs (AMD EPYC).", "r²SCAN+rVV10 single point with independent-particle optics (16 atoms, 180 k-points, 1 k-point for the optics, 21 empty bands, spin-polarised): 41 s on 16 vCPUs (AMD EPYC).", "Together these used 34 vCPU-minutes."]}}